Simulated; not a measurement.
{"formula": "Zr3Ni4Si4", "space_group": "Immm", "property": "Bader charges", "method": {"name": "r²SCAN, with Bader's analysis of the density", "program": "our DFT code", "known_error": "In our tests on over 100 crystals, our DFT code's and VASP's mean charges of an element differed by 0.01 e in the median, and by about 0.3 e at most, in perchlorates, where our DFT code's match a calculation with all the electrons."}, "notes": ["Sites are numbered by element in the order of the structure's list, and are given only where an element's atoms differ by 0.05 e or more.", "A Bader charge is not an oxidation state: in a salt it's usually smaller, and in an alloy it also counts how the atoms share the space.", "Our own script averages the atoms' charges, and gives any maximum of the density on a bond between two like atoms of a non-metal or metalloid to those atoms.", "Electrons between the atoms, as in an electride, count as an atom's unless the density has a maximum there."], "values": {"mean_charges_e": {"Zr": 1.59, "Ni": -0.59, "Si": -0.61}, "charges_of_unlike_sites_e": {"Zr1": 1.51, "Zr2": 1.64, "Si1": -0.99, "Si2": -0.23}, "mean_basin_volumes_Å3": {"Zr": 13.3, "Ni": 13.1, "Si": 15.9}}, "structure": {"cell": {"a": 3.857, "b": 6.365, "c": 12.684}, "sites": [["Zr", "2a", 0, 0, 0], ["Zr", "4j", 0.5, 0, 0.3731], ["Ni", "8l", 0, 0.3013, 0.3233], ["Si", "4h", 0, 0.1939, 0.5], ["Si", "4i", 0, 0, 0.2139]], "relaxed_in": "r²SCAN", "starting_structure": "a calculated one from the Alexandria database"}, "ground_state": {"method": "r²SCAN", "program": "our DFT code", "energy_above_hull_meV_per_atom": 0, "magnetic_order": "none"}, "run_times": {"this_property": ["Our DFT code, r²SCAN single point with Bader charges (11 atoms, 648 k-points): 14 s on 16 vCPUs (AMD EPYC)."]}}